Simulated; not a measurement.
{"formula": "Mn2CoAl2B2", "space_group": "Cmmm", "property": "magnetic ground state among collinear orders", "method": {"name": "r²SCAN", "program": "dft", "known_error": "On metals of V to Ni other than oxides and halides in our tests, it told rightly whether a magnet has a net moment or is an antiferromagnet in 82 of 96, made strong magnets' net moments 14% too large on average, and gave moments to 13 of 22 that have no magnetic order. Its competing phases and elements may have used any of our builds. Put on one zero, their energies agreed within 0.13 meV per atom in nine of ten, but about one magnetic run in fifty ended in another state."}, "notes": ["The moments are spins alone, and a site's is that within a sphere whose radius is about 0.4 of its atom's shortest bond.", "r²SCAN puts the magnetic metals Cr, Fe and Co too low in energy beside many of their compounds, so one that has been made can seem unstable, most of all where that element is among its competing phases.", "Plain r²SCAN's moments in the antiferromagnetic metals that we tested were about right where the measured ones are large, but 1 to 2 μB too high where those are about 2 μB or less. Plain r²SCAN also gives moments, small or large, to many metals that have no magnetic order."], "caution": "Some of these results are doubtful; see the notes after them.", "structure": {"cell": {"a": 2.949, "b": 16.752, "c": 2.871}, "sites": [["Mn", "4i", 0, 0.1806, 0], ["Co", "2a", 0, 0, 0], ["Al", "4j", 0, 0.4182, 0.5], ["B", "4j", 0, 0.2793, 0.5]], "relaxed_in": "r²SCAN", "starting_structure": "a calculated one, made by putting other elements into a structure from the Materials Project or the Crystallography Open Database and relaxing it with the learned potential PET-OMat"}, "values": {"magnetic_order": "antiferromagnetic", "kind_of_order_is_decided_in_this_method": true, "net_moment_μB_per_formula_unit": 0.0, "site_moments_μB": {"Mn": [2.33, -2.33], "Co": [0.76, -0.76]}, "list_of_orders": [{"order": "the ground state's order (spins opposed in none of the Mn–Mn pairs at 2.75 Å, all at 2.87 Å and none of the Co–Mn pairs at 3.03 Å)", "energy_meV_per_magnetic_atom": -113}, {"order": "spins opposed in none of the Mn–Mn pairs at 2.75 Å, all at 2.87 Å and all of the Co–Mn pairs at 3.03 Å (0.5 μB on Co)", "energy_meV_per_magnetic_atom": -101}, {"order": "spins opposed in half of the Mn–Mn pairs at 2.75 Å, all at 2.87 Å and none of the Co–Mn pairs at 3.03 Å", "energy_meV_per_magnetic_atom": -54}, {"order": "spins opposed in all of the Mn–Mn pairs at 2.75 Å, all at 2.87 Å and none of the Co–Mn pairs at 3.03 Å", "energy_meV_per_magnetic_atom": -41}, {"order": "parallel spins", "energy_meV_per_magnetic_atom": 0}]}, "ground_state": {"method": "r²SCAN", "program": "dft", "energy_above_hull_meV_per_atom": 19}, "notes_on_the_results": {"notes": ["By their coarse meshes of k-points, the list's energies can be several meV off.", "Spins are parallel out to 2.75 Å, and opposed in all of the Co–Co pairs at 2.87 Å and in all of the Mn–Mn pairs at 2.87 Å. The spins form alternating (001) layers, 2.9 Å apart.", "This is the lowest state found from 25 collinear starts. The list's distances and energies, per Mn or Co atom, are from rougher runs with fewer k-points, on one structure close to the final one. With the two compared states relaxed and with the full k-points, this state lies 56 meV per Mn or Co atom below parallel spins. The list leaves out further states, from −14.1 up."]}}